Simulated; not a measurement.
{"formula": "GaRuSbO6", "space_group": "P4_2nm", "property": "electronic permittivity and Born charges", "method": {"name": "HSE06 perturbation theory, with the ions held, on the structure from r²SCAN, in its magnetic order", "program": "dft", "known_error": "In our tests of HSE06 on 15 magnetic insulators, beside four in which it gave no value or didn't finish, the electronic permittivity was typically 6% from the measured one, and no crystal's mean error was much over 10%, except in two compounds of Eu, whose values were 20 and 51% too high, but no tested crystal had a moment on a 4d or 5d metal."}, "notes": ["The indices and the reflectance, at normal incidence, hold well below the gap and above the vibrations, and the polarisability is by Clausius and Mossotti's relation. A single permittivity is a mean over directions, and the single index and the reflectance follow from the mean electronic permittivity. The principal indices are listed lowest first, and the birefringence is their spread.", "Tensors have x along a and y in the plane of a and b, and a Born tensor is that of the atom at its site's listed position, with a row for each direction of the field. An element's sites are numbered in the structure's order.", "The structure's stability wasn't tested in HSE06.", "The values leave out spin–orbit coupling.", "The remaining notes are on the crystal's structure and ground state.", "The magnetic orders were compared without spin–orbit coupling, which is strong on Ru, and can change which is lowest.", "r²SCAN can choose the wrong magnetic order, or give one to a crystal that really has none."], "caution": "Some of these results are doubtful; see the notes after them.", "values": {"electronic_permittivity": 5.23, "refractive_index": 2.29, "principal_refractive_indices": [2.219, 2.219, 2.419], "birefringence": 0.2, "reflectance_below_the_gap": 0.153, "electronic_polarisability_Å3_per_formula_unit": 13.5, "electronic_permittivity_tensor": [[4.92, 0, 0], [0, 4.92, 0], [0, 0, 5.85]], "born_charges_e": [{"site": "Ga", "mean": 3.71, "tensor": [[3.64, -0.42, 0], [-0.42, 3.64, 0], [0, 0, 3.85]]}, {"site": "Ru", "mean": 4.71, "tensor": [[4.53, -1.45, 0], [-1.45, 4.53, 0], [0, 0, 5.07]]}, {"site": "Sb", "mean": 5.35, "tensor": [[5.24, -0.58, 0], [-0.58, 5.24, 0], [0, 0, 5.58]]}, {"site": "O1", "mean": -2.26, "tensor": [[-2.09, -0.78, 0.4], [-0.78, -2.09, 0.4], [0.71, 0.71, -2.61]]}, {"site": "O2", "mean": -2.13, "tensor": [[-1.84, -0.58, -0.45], [-0.58, -1.84, -0.45], [-0.47, -0.47, -2.69]]}, {"site": "O3", "mean": -2.5, "tensor": [[-2.77, -1.55, -0.22], [-1.55, -2.77, -0.22], [-0.13, -0.13, -1.96]]}]}, "structure": {"cell": {"a": 4.57, "c": 9.261}, "sites": [["Ga", "2a", 0, 0, 0], ["Ru", "2a", 0, 0, 0.3334], ["Sb", "2a", 0, 0, 0.6668], ["O", "4c", 0.1922, 0.1922, 0.1643], ["O", "4c", 0.1949, 0.1949, 0.4994], ["O", "4c", 0.1956, 0.1956, 0.8336]], "relaxed_in": "r²SCAN", "starting_structure": "a calculated one from the Alexandria database"}, "ground_state": {"method": "r²SCAN", "program": "dft", "energy_above_hull_meV_per_atom": 9, "magnetic_order": "antiferromagnetic"}, "notes_on_the_results": {"notes": ["Where the gap without exact exchange is narrow or closed, as it is here, HSE06's electronic permittivity can be far off.", "The remaining notes are on the crystal's structure and ground state.", "Without a U, the gap in r²SCAN of a compound with moments on an open d shell can be several times too narrow."]}, "run_times": {"this_property": ["HSE06 single point (36 atoms, 32 k-points, spin-polarised): 3.0 min on 16 vCPUs (Intel Xeon).", "HSE06 DFPT permittivity and Born charges with their ground state (36 atoms, 32 k-points, further k-points of its own for the field's response, spin-polarised): 18 min on 32 vCPUs (Intel Xeon).", "Together these used 10 vCPU-hours."]}}